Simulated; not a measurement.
{"formula": "Rb2KIrF6", "space_group": "C2/m", "property": "electric field gradients and quadrupole couplings", "method": {"name": "r²SCAN", "program": "dft", "known_error": "These runs use's own PAW data, which differ from the ground state's."}, "notes": ["The gradients are for atoms at rest. Vzz is the tensor's principal value of largest size. A coupling is the size of eQVzz/h, for the isotope's tabulated quadrupole moment Q (Stone, IAEA, INDC(NDS)-0833, 2021). A site's number counts its element's sites in the structure's order.", "Spin–orbit coupling is left out, which can move the gradients at and beside Ir. In our tests it moved some heavy elements' by next to nothing, and Bi's in Bi₂Se₃ by over half.", "The remaining notes are on the crystal's structure and ground state.", "In our tests on compounds of Rh, Ir, Pd, Pt or Au with oxygen or a halogen, the gap in r²SCAN was typically 30 to 50% narrower than HSE06's, which may itself be too wide.", "With spin–orbit coupling a gap in r²SCAN is usually too narrow, so it needn't be nearer the real one than the gap without."], "caution": "Some of these results are doubtful; see the notes after them.", "values": {"sites": {"Rb": {"Vzz_1e21_V_per_m2": -1.33, "asymmetry": 0.94, "isotope": "87Rb", "quadrupole_coupling_size_MHz": 4.31, "highest_NQR_line_MHz": 2.45}, "K": {"Vzz_1e21_V_per_m2": -0.82, "asymmetry": 0.65, "isotope": "39K", "quadrupole_coupling_size_MHz": 1.2, "highest_NQR_line_MHz": 0.64}, "Ir": {"Vzz_1e21_V_per_m2": 0.64, "asymmetry": 0.38, "Vzz_axis": "at 51° to its shortest bond (to F)", "isotope": "191Ir", "quadrupole_coupling_size_MHz": 12.7, "highest_NQR_line_MHz": 6.48}, "F1": {"Vzz_1e21_V_per_m2": 14.1, "asymmetry": 0.05}, "F2": {"Vzz_1e21_V_per_m2": 14.0, "asymmetry": 0.02}}}, "structure": {"cell": {"a": 10.83, "b": 6.196, "c": 6.465, "beta": 124.76}, "sites": [["Rb", "4i", 0.2436, 0, 0.7399], ["K", "2a", 0, 0, 0], ["Ir", "2d", 0, 0.5, 0.5], ["F", "4i", 0.2801, 0, 0.2148], ["F", "8j", 0.0357, 0.2729, 0.3165]], "relaxed_in": "r²SCAN", "starting_structure": "a calculated one from the Open Quantum Materials Database"}, "ground_state": {"method": "r²SCAN", "program": "dft", "energy_above_hull_meV_per_atom": 0, "magnetic_order": "none"}, "notes_on_the_results": {"notes": ["By Löwdin's projections in the DFT code, Ir's d orbitals hold 7.16 electrons, and dxy + dx²−y² − (dxz + dyz)/2 − dz² is +0.05, with z along the axis of Vzz. These counts move charge from anions to cations, so they compare only between sites with like neighbours, and to about 0.03 electron. A positive imbalance makes Vzz more positive, but uneven p orbitals, which aren't counted, often outweigh it.", "The gradient at Ir is less sure than the known error says.", "Where the asymmetry is near 1, Vzz's sign and axis say little.", "The remaining notes are on the crystal's structure and ground state.", "The crystal's relaxation began in space group P-1 with 10 atoms in the primitive cell, and ended within 0.03 Å of the higher symmetry of space group C2/m."]}, "run_times": {"this_property": ["r²SCAN single point with electric field gradients (10 atoms, 6×6×6 k-mesh): 18 s on 4 vCPUs (Intel Xeon).", "r²SCAN single point (10 atoms, 6×6×6 k-mesh): 5 s on 16 vCPUs (AMD EPYC).", "Together these used 2.5 vCPU-minutes."]}}